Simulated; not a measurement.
{"formula": "Pd7Au", "space_group": "Fm-3m", "property": "relaxed structure and formation energy", "method": {"name": "r²SCAN", "program": "dft", "known_error": "On alloys and other crystals with few anions or none in our tests, it missed measured formation enthalpies by 0.05 eV per atom and volumes by 1.5% on average. Its competing phases and elements may have used one too. Put on one zero, their energies agreed within 0.13 meV per atom in nine of ten, but about one magnetic run in fifty ended in another state."}, "notes": ["A learned potential took the relaxation's first steps, and DFT finished it. No distortion of lower symmetry was looked for, except any that an order of spins or orbitals brings, so the crystal may be unstable against one.", "The values with spin–orbit coupling rest on a further run, with no atom moved and the spins started along c. All the others leave it out.", "The hull is built from a list of measured and predicted phases of these elements, in the same method. Most of those were relaxed by a learned potential and then loosely by DFT, which in a few left the potential's cell as it was.", "In our tests the cohesive energies of 22 transition metals missed by 0.4 eV per atom on average, and a compound carries its elements' errors in proportion.", "The states at the Fermi level are averaged over about 0.1 eV.", "A label such as Pd1 counts that element's sites, in the structure's order.", "The formation energy is relative to fcc Pd (ferromagnetic in r²SCAN, unlike the real metal; the moments lower it by about 10 meV per atom) and fcc Au.", "Our list of phases has no other structure of this formula, so none was compared."], "caution": "Some of these results are doubtful; see the notes after them.", "values": {"formation_energy_eV_per_atom": -0.023, "energy_above_hull_meV_per_atom": 5, "cohesive_energy_eV_per_atom": 4.04, "band_gap_eV": 0.0, "states_at_fermi_level_per_eV_per_atom": 1.23, "unenhanced_sommerfeld_coefficient_mJ_per_K2_per_mol_of_atoms": 2.89, "density_g_per_cm3": 12.79, "volume_Å3_per_atom": 15.28, "magnetic_order": "ferromagnetic", "kind_of_order_is_decided_in_this_method": true, "net_moment_μB_per_formula_unit": 2.21, "formation_energy_with_spin_orbit_eV_per_atom": -0.027, "band_gap_with_spin_orbit_eV": 0.0, "states_at_fermi_level_with_spin_orbit_per_eV_per_atom": 1.37, "dimensions_of_bonding": 3, "is_polar": false, "nearest_neighbours_Å": {"Pd–Au": 2.79, "Pd–Pd": 2.79}, "neighbours": {"Pd1": "12 Pd at 2.79 Å [cuboctahedron]", "Pd2": "10 Pd at 2.79 Å and 2 Au at 2.79 Å [cuboctahedron]", "Au": "12 Pd at 2.79 Å [cuboctahedron]"}, "lowest_mixture_of_other_formulas": [{"formula": "Pd3Au", "space_group": "Pm-3m", "share_of_atoms": 0.5, "formation_energy_eV_per_atom": -0.055, "structure_is_from": "the Materials Project"}, {"formula": "Pd", "share_of_atoms": 0.5}], "energy_above_that_mixture_meV_per_atom": 5}, "structure": {"cell": {"a": 7.879}, "sites": [["Pd", "4a", 0, 0, 0], ["Pd", "24d", 0, 0.25, 0.25], ["Au", "4b", 0.5, 0.5, 0.5]], "relaxed_in": "r²SCAN", "before_relaxation": {"source": "a calculated one from the Alexandria database", "space_group": "Fm-3m", "cell": {"a": 7.951}, "sites": [["Pd", "4a", 0, 0, 0], ["Pd", "24d", 0, 0.25, 0.25], ["Au", "4b", 0.5, 0.5, 0.5]]}}, "notes_on_the_results": {"notes": ["The relaxed crystal is itself among the listed phases, one from Alexandria.", "DFT often gives a metal weak moments that the real one lacks, so this one's may not be real."]}, "run_times": {"relaxation_and_ground_state": ["The learned potential PET-MAD, first guess at the structure, which DFT may not use (8 atoms): 18 s on 4 vCPUs (AMD EPYC).", "r²SCAN single point, 8 runs (8 atoms): from 6 s (7×7×7 k-mesh, light settings) to 18 s (9×9×9 k-mesh, spin-polarised) on 4 vCPUs (AMD EPYC), summing to 83 s.", "r²SCAN relaxation (8 atoms, 7×7×7 k-mesh, spin-polarised, 4 steps): 14 s on 4 vCPUs (AMD EPYC).", "r²SCAN single point, 4 runs (8 atoms, 7×7×7 k-mesh, spin-polarised, light settings): 14 to 52 s each on 4 vCPUs (AMD EPYC), summing to 2.1 min.", "r²SCAN single point, 4 runs (16 atoms, spin-polarised, light settings): from 32 s to 76 s (both of those: 216 k-points) on 16 vCPUs (AMD EPYC), summing to 3.2 min.", "r²SCAN single point with band energies (8 atoms, 9×9×9 k-mesh, bands at 72 k-points, spin-polarised): 25 s on 4 vCPUs (AMD EPYC).", "r²SCAN single point with density of states (8 atoms, 6×6×6 k-mesh, 12×12×12 k-mesh for the density of states, spin-polarised): 18 s on 4 vCPUs (AMD EPYC).", "r²SCAN+SOC single point with density of states (8 atoms, 6×6×6 k-mesh, 12×12×12 k-mesh for the density of states): 90 s on 16 vCPUs (AMD EPYC).", "Together these used 95 vCPU-minutes."]}}